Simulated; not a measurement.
{"formula": "NbMn4Zn", "space_group": "F-43m", "property": "relaxed structure and formation energy", "method": {"name": "r²SCAN", "program": "dft", "known_error": "On magnetic metals in our tests, it missed measured formation enthalpies by 0.08 eV per atom and volumes by 2% on average. Its competing phases and elements may have used any of our builds. Put on one zero, their energies agreed within 0.13 meV per atom in nine of ten, but about one magnetic run in fifty ended in another state."}, "notes": ["A learned potential took the relaxation's first steps, and DFT finished it. No distortion of lower symmetry was looked for, except any that an order of spins or orbitals brings, so the crystal may be unstable against one.", "The hull is built from a list of measured and predicted phases of these elements, in the same method. Most of those were relaxed by a learned potential and then loosely by DFT, which in a few left the potential's cell as it was.", "In our tests the cohesive energies of 22 transition metals missed by 0.4 eV per atom on average, and a compound carries its elements' errors in proportion.", "The states at the Fermi level are averaged over about 0.1 eV.", "The formation energy is relative to bcc Nb, antiferromagnetic δ-Mn (lower in r²SCAN than its usual form) and hcp Zn.", "Our list of phases has no other structure of this formula, so none was compared.", "r²SCAN can give a metal moments that are too large, or that the real one lacks, and can choose the wrong order."], "caution": "Some of these results are doubtful; see the notes after them.", "structure": {"cell": {"a": 6.872}, "sites": [["Nb", "4a", 0, 0, 0], ["Mn", "16e", 0.6236, 0.6236, 0.6236], ["Zn", "4c", 0.25, 0.25, 0.25]], "relaxed_in": "r²SCAN", "before_relaxation": {"source": "a calculated one from the Alexandria database", "space_group": "F-43m", "cell": {"a": 6.728}, "sites": [["Nb", "4a", 0, 0, 0], ["Mn", "16e", 0.6239, 0.6239, 0.6239], ["Zn", "4c", 0.25, 0.25, 0.25]]}}, "values": {"formation_energy_eV_per_atom": 0.065, "energy_above_hull_meV_per_atom": 132, "cohesive_energy_eV_per_atom": 3.41, "band_gap_eV": 0.0, "states_at_fermi_level_per_eV_per_atom": 0.53, "unenhanced_sommerfeld_coefficient_mJ_per_K2_per_mol_of_atoms": 1.25, "density_g_per_cm3": 7.74, "volume_Å3_per_atom": 13.52, "magnetic_order": "antiferromagnetic", "kind_of_order_is_decided_in_this_method": true, "net_moment_μB_per_formula_unit": 0.0, "dimensions_of_bonding": 3, "is_polar": false, "nearest_neighbours_Å": {"Mn–Mn": 2.4, "Mn–Zn": 2.85, "Nb–Mn": 2.85}, "neighbours": {"Nb": "12 Mn at 2.85 Å and 4 Zn at 2.98 Å", "Mn": "6 Mn (3 at 2.40 and 3 at 2.46 Å), 3 Zn at 2.85 Å and 3 Nb at 2.85 Å [icosahedron]", "Zn": "12 Mn at 2.85 Å and 4 Nb at 2.98 Å"}, "lowest_mixture_of_other_formulas": [{"formula": "Mn", "share_of_atoms": 0.5}, {"formula": "NbMn2", "space_group": "Ama2", "share_of_atoms": 0.25, "formation_energy_eV_per_atom": -0.037}, {"formula": "NbZn2", "space_group": "P6_3/mmc", "share_of_atoms": 0.25, "formation_energy_eV_per_atom": -0.232, "structure_is_from": "the Materials Project"}], "energy_above_that_mixture_meV_per_atom": 132}, "notes_on_the_results": {"notes": ["In its magnetic order, a distortion strains the crystal by up to 0.6% and shifts atoms by up to 0.03 Å, which is averaged out in the structure that is given."]}, "run_times": {"relaxation_and_ground_state": ["The learned potential PET-OMat, first guess at the structure, which DFT may not use (6 atoms): 9 s on 4 vCPUs (Intel Xeon).", "r²SCAN single point, 3 runs (6 atoms, spin-polarised): from 32 s (8×8×8 k-mesh, light settings) to 58 s (5×5×5 k-mesh) on 4 vCPUs (Intel Xeon), summing to 2.0 min.", "r²SCAN relaxation (6 atoms, 8×8×8 k-mesh, spin-polarised, 4 steps): 19 s on 4 vCPUs (Intel Xeon).", "r²SCAN relaxation, 3 runs (spin-polarised): from 15 s (6 atoms, 8×8×8 k-mesh, 7 steps) to 20 s (12 atoms, 256 k-points, 7 steps) on 16 vCPUs (AMD EPYC), summing to 52 s.", "r²SCAN single point, 19 runs: from 3 s (6 atoms, 9×9×9 k-mesh, light settings) to 68 s (12 atoms, 432 k-points, spin-polarised, light settings) on 4 vCPUs, summing to 7.1 min.", "r²SCAN single point, 7 runs (12 atoms, spin-polarised): from 7 s (432 k-points, light settings) to 18 s (490 k-points) on 16 vCPUs (AMD EPYC), summing to 97 s.", "r²SCAN single point with band energies (12 atoms, 490 k-points, bands at 149 k-points, spin-polarised): 27 s on 16 vCPUs (AMD EPYC).", "Together these used 85 vCPU-minutes."]}}